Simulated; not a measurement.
{"formula": "WMo3S8", "space_group": "P-6m2", "property": "point defect", "of": {"defect": "S vacancy", "site": ["S", "2h", "1/3", "2/3", 0.4375]}, "method": {"name": "DD-RSH-CAM supercell at one k-point, with the atoms held where r²SCAN+rVV10 left them after a search in PBEsol, and corrected for its size", "program": "VASP 6.6.1, with our DFT code for the band gap and the permittivities, and pydefect 0.10.1 for the correction", "known_error": "Seven anion vacancies' levels were 0.2 eV from measured ones on average."}, "caution": "Some of these results are doubtful; see the notes after them.", "values": {"host_band_gap_eV": 1.45, "stable_charges": [0, -1], "transition_levels": [{"charges": "0/-1", "above_valence_band_eV": 1.0, "below_conduction_band_eV": 0.45}]}, "structure": {"cell": {"a": 3.172, "c": 24.897}, "sites": [["W", "1a", 0, 0, 0], ["Mo", "1b", 0, 0, 0.5], ["Mo", "2h", "1/3", "2/3", 0.2503], ["S", "2g", 0, 0, 0.1878], ["S", "2g", 0, 0, 0.3128], ["S", "2h", "1/3", "2/3", 0.0627], ["S", "2h", "1/3", "2/3", 0.4375]], "relaxed_in": "r²SCAN+rVV10", "starting_structure": "a calculated one from the Alexandria database"}, "ground_state": {"method": "r²SCAN+rVV10", "program": "our DFT code", "energy_above_hull_meV_per_atom": 0, "magnetic_order": "none"}, "notes_on_the_results": {"notes": ["Charges from +2 to −2 were calculated, in a supercell of 108 atoms whose images lie 9.5 Å apart. There, at one mean-value k-point, away from Γ, VASP relaxed eleven defect structures with PBEsol, and then, with r²SCAN+rVV10, the best at each charge that the defect held. A relaxation stops, often at its first step in the second functional, once it is predicted to gain under 4 meV more in the first or 8 meV in the second, and that gain is counted. One that runs out of steps may have up to 50 meV left. The size correction (after Kumagai and Oba) uses a static permittivity taken as 5.7 to 14.4 by axis. In our DFT code's perturbation theory with r²SCAN a polar vibration is too near zero in frequency to fix the permittivity, and that vibration is taken as real and very soft. Of three sites it is on the one that is lowest at a charge of +2, by 0.01 and 0.23 eV in PBEsol. Its other charges were started only there, and on another site its levels may differ. Of the four sites that S has, only three were calculated.", "VASP then ran DD-RSH-CAM on two of the defect's structures and on the perfect cell, with the atoms held. Those are the states that were stable in r²SCAN or might become so, and the hybrid hasn't tested any other charge. The valence-band top is the perfect cell's highest level, moved by r²SCAN's step from its k-point to the true top, and the gap of 1.5 eV is DD-RSH-CAM's by our DFT code. These values leave out spin–orbit coupling, which narrows the ground state's gap by 0.02 eV. DD-RSH-CAM's share of exact exchange falls from 100% at short range to 9% at long range, which is the inverse of the crystal's electronic permittivity, and is half way between at 0.3 Å. Where a band edge is made of d levels whose shell isn't full, DD-RSH-CAM's gap can be far too wide: by 1 to 3 eV in the monoxides from MnO to NiO (Liu et al., 2020, J. Phys.: Condens. Matter 32, 015502). In our tests it is 0.7 eV too wide in TiO₂, whose shell is empty, and in LiCoO₂, whose cobalt has no moment, it is 6.5 eV where HSE06 gives 4.2.", "As the Fermi level rises through the gap, the defect's charge goes from 0 to −1. (0/−1) lies 1.00 eV above the valence-band top and 0.45 eV below the conduction-band bottom. No positive state was found to be stable in the gap.", "Counting from the valence-band top, the study from r²SCAN+rVV10's energies, in HSE06's gap of 1.4 eV, has (0/−1) at 0.94 eV. That puts (0/−1) 0.46 eV below HSE06's conduction-band bottom.", "At a charge of 0, its 3 nearest Mo (at first 2.40 Å away) move by under 0.05 Å on average. At a charge of −1, with one unpaired electron and 85% of the atoms' spin on three Mo, its 3 nearest Mo (at first 2.40 Å away) move by under 0.05 Å on average.", "The remaining notes are on the crystal's structure and ground state.", "The crystal's relaxation began in space group P3m1 with 12 atoms in the primitive cell, and ended within 0.03 Å of the higher symmetry of space group P-6m2.", "At its size, the gap in r²SCAN+rVV10 is typically 20 to 40% too narrow, by our tests, and can be under half the real one."]}, "run_times": {"this_property": ["Our DFT code, r²SCAN DFPT permittivity and Born charges with their ground state (12 atoms, 162 k-points, 162-point k-mesh for the density and further k-points of its own for the field's response): 25 s on 16 vCPUs (AMD EPYC).", "Our DFT code, RPA@r²SCAN dielectric matrix at one q-point with its ground state (12 atoms, 9 k-points, 905 empty bands, 150 eV screening cutoff): 66 s on 16 vCPUs (AMD EPYC).", "Our DFT code, DD-RSH-CAM single point (12 atoms, 162 k-points): 1.8 min on 16 vCPUs (Intel Xeon).", "Our DFT code, DD-RSH-CAM's screened stand-in single point with band energies (12 atoms, 162 k-points, bands at 1 k-point): 1.7 min on 16 vCPUs (AMD EPYC).", "Our DFT code, r²SCAN single point, 2 runs (12 atoms): 7 s (49 k-points) and 17 s (288 k-points) on 4 vCPUs (AMD EPYC).", "Our DFT code, r²SCAN single point with band energies, 4 runs (12 atoms): from 9 s (49 k-points, bands at 8 k-points) to 18 s (49 k-points, bands at 53 k-points) on 4 vCPUs (AMD EPYC), summing to 51 s.", "Our DFT code, HSE06 single point with band energies (12 atoms, 162 k-points, bands at 1 k-point): 66 s on 16 vCPUs (AMD EPYC).", "Our DFT code, r²SCAN DFPT Γ-point phonons, permittivity and Born charges with their ground state (12 atoms, 162 k-points, 162-point k-mesh for the density and further k-points of its own for the field's response): 47 s on 16 vCPUs (AMD EPYC).", "pydefect, finite-size charge corrections, 12 runs: 2 to 3 s each on 4 vCPUs (AMD EPYC), summing to 32 s.", "Its runs, timed or not, include those on the perfect crystal, and the semilocal search for the defect's structures."]}}